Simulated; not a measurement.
{"formula": "ZnSnO3", "space_group": "R3c", "property": "point defect", "of": {"defect": "Cl on O's site"}, "method": {"name": "HSE06 supercell at one k-point, with the atoms held where r²SCAN left them after a search in PBEsol, and corrected for its size", "program": "VASP 6.6.1, with our DFT code for the band gap and the permittivities, and pydefect 0.10.1 for the correction", "known_error": "Twenty donors' levels were 0.13 eV from measured ones on average, but the eight deeper than 0.1 eV were 0.3 off and the worst 1.2."}, "notes": ["Charges from +1 to −1 were calculated, in a supercell of 80 atoms whose images lie 10.5 Å apart. There, at one mean-value k-point, away from Γ, VASP relaxed eight defect structures with PBEsol, and then, with r²SCAN, the best at each charge that the defect held. A relaxation stops, often at its first step in the second functional, once it is predicted to gain under 4 meV more in the first or 8 meV in the second, and that gain is counted. One that runs out of steps may have up to 50 meV left. The size correction (after Kumagai and Oba) uses a static permittivity of 13 to 22 by axis.", "Only the nearest neighbours are listed, so longer bonds may be left out.", "The remaining notes are on the crystal's structure and ground state.", "The gap of an oxide of Zn, Cd, In or tetravalent Sn in r²SCAN is often half the real one."], "caution": "Some of these results are doubtful; see the notes after them.", "values": {"host_band_gap_eV": 3.14, "stable_charges": [1, 0], "transition_levels": [{"charges": "+1/0", "above_valence_band_eV": 3.13, "below_conduction_band_eV": 0.01, "kind": "shallow donor"}]}, "structure": {"cell": {"a": 5.27, "c": 14.02}, "sites": [["Zn", "6a", 0, 0, 0], ["Sn", "6a", 0, 0, 0.2179], ["O", "18b", 0.0358, 0.3569, 0.2876]], "relaxed_in": "r²SCAN", "starting_structure": "a calculated one from the Materials Project"}, "ground_state": {"method": "r²SCAN", "program": "our DFT code", "energy_above_hull_meV_per_atom": 32, "magnetic_order": "none"}, "notes_on_the_results": {"notes": ["VASP then ran HSE06 on two of the defect's structures and on the perfect cell, with the atoms held. Those are the states that were stable in r²SCAN or might become so, and the hybrid hasn't tested any other charge. The valence-band top is the perfect cell's highest level, moved by r²SCAN's step from its k-point to the true top, and the gap of 3.1 eV is HSE06's by our DFT code. These values leave out spin–orbit coupling, which hardly changes the ground state's gap.", "As the Fermi level rises through the gap, the defect's charge goes from +1 to 0. (+1/0) is shallow: no deeper state of its electron was found, and a hydrogen-like model with a calculated band mass of 0.23 free-electron masses binds it by roughly 0.013 eV. No negative state was found to be stable in the gap.", "Counting from the valence-band top, the study from r²SCAN's energies, in the same gap, has (+1/0) shallow, about 0.013 eV from the conduction-band bottom by a hydrogen-like model.", "At a charge of +1, it has 2 Zn at 2.24 to 2.56 Å and 2 Sn at 2.37 to 2.47 Å, where O had 2 Zn at 1.99 to 2.33 Å and 2 Sn at 2.04 to 2.10 Å.", "In HSE06 some of the charge is in a band at a charge of 0, so that state is left out.", "At a charge of −1 the extra electrons spread widely from each of the search's usual starting structures that settled in PBEsol, whose conduction band lies too low. So four distorted starting structures were relaxed again at a k-point where that band lies 0.81 eV higher. None gave a settled structure with those electrons localised in the gap. A DX centre isn't ruled out.", "These further numbers aren't settled. A state at a charge of 0 isn't counted, since some of the charge is in a band. If it is counted, then by HSE06's own states, at +1 and 0, (+1/0) lies 0.85 eV inside the conduction band. The energy of so spread an electron depends on the cell. At its one k-point, the perfect crystal's lowest empty level lies 1.11 eV above the conduction-band bottom, and the electron gains up to 0.15 eV by exchange with itself.", "A shallow level's depth isn't the hybrid's own, since the model takes its mass and permittivity from the study in r²SCAN. HSE06 often makes so wide a gap too narrow, by a few tenths of an eV or, in the widest, by over 2 eV, so levels may lie further from one edge or both than is given, and one just inside the true gap may be missed.", "The remaining notes are on the crystal's structure and ground state.", "Only estimates put some other structures of this formula higher, so one may still be lower. They rest partly on a stored DFT result in VASP's r²SCAN+rVV10, shifted by a fit to the scale of our DFT code's r²SCAN, and partly on a structure that a learned potential relaxed, and DFT didn't."]}, "run_times": {"this_property": ["Our DFT code, r²SCAN single point (10 atoms, 108 k-points): 4 s on 4 vCPUs (AMD EPYC).", "Our DFT code, HSE06 single point (10 atoms, 108 k-points): 14 s on 16 vCPUs (Intel Xeon).", "Our DFT code, r²SCAN single point with band energies (10 atoms, 196 k-points, bands at 4 k-points): 5 s on 4 vCPUs (AMD EPYC).", "Our DFT code, r²SCAN DFPT Γ-point phonons, permittivity and Born charges with their ground state (10 atoms, 5×5×5 k-mesh, further k-points of its own for the field's response): 28 s on 16 vCPUs (AMD EPYC).", "pydefect, finite-size charge corrections, 10 runs: 1 to 3 s each on 4 vCPUs, summing to 20 s.", "Its runs, timed or not, include those on the perfect crystal, and the semilocal search for the defect's structures."]}}